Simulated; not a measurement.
{"formula": "FeIr2", "space_group": "I4/mmm", "property": "Bader charges", "method": {"name": "r²SCAN, with Bader's analysis of the density", "program": "our DFT code", "known_error": "In our tests on over 100 crystals, our DFT code's and VASP's mean charges of an element differed by 0.01 e in the median, and by about 0.3 e at most, in perchlorates, where our DFT code's match a calculation with all the electrons."}, "notes": ["A Bader charge is not an oxidation state: in a salt it's usually smaller, and in an alloy it also counts how the atoms share the space.", "Our own script averages the atoms' charges, and gives any maximum of the density on a bond between two like atoms of a non-metal or metalloid to those atoms.", "Electrons between the atoms, as in an electride, count as an atom's unless the density has a maximum there.", "The values leave out spin–orbit coupling.", "The remaining notes are on the crystal's structure and ground state.", "r²SCAN puts the magnetic metals Cr, Fe and Co too low in energy beside many of their compounds, so one that has been made can seem unstable, most of all where that element is among its competing phases.", "r²SCAN can give a metal moments that are too large, or that the real one lacks, and can choose the wrong order."], "structure": {"cell": {"a": 2.722, "c": 10.957}, "sites": [["Fe", "2a", 0, 0, 0], ["Ir", "4e", 0, 0, 0.3379]], "relaxed_in": "r²SCAN", "starting_structure": "a calculated one from the Alexandria database"}, "values": {"mean_charges_e": {"Fe": 0.72, "Ir": -0.36}, "mean_basin_volumes_Å3": {"Fe": 9.5, "Ir": 15.6}}, "ground_state": {"method": "r²SCAN", "program": "our DFT code", "energy_above_hull_meV_per_atom": 70, "magnetic_order": "antiferromagnetic"}, "notes_on_the_results": {"notes": ["The remaining notes are on the crystal's structure and ground state.", "Another structure of this formula, one from Alexandria in space group C2/m, lies 20 meV per atom below the crystal."]}, "run_times": {"this_property": ["Our DFT code, r²SCAN single point with Bader charges (6 atoms, 1,050 k-points, spin-polarised): 49 s on 4 vCPUs (AMD EPYC)."]}}